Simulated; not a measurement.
{"formula": "Ba4As2O", "space_group": "Cmce", "property": "relaxed structure and formation energy", "method": {"name": "r²SCAN+rVV10", "program": "dft"}, "notes": ["A learned potential took the relaxation's first steps, and DFT finished it. No distortion of lower symmetry was looked for, except any that an order of spins or orbitals brings, so the crystal may be unstable against one.", "The hull is built from a list of measured and predicted phases of these elements, in the same method. Most of those were relaxed by a learned potential and then loosely by DFT, which in a few left the potential's cell as it was.", "A label such as Ba1 counts that element's sites, in the structure's order.", "The formation energy is relative to bcc Ba, grey As and O₂ molecules."], "caution": "Some of these results are doubtful; see the notes after them.", "values": {"formation_energy_eV_per_atom": -1.806, "energy_above_hull_meV_per_atom": 0, "cohesive_energy_eV_per_atom": 4.36, "band_gap_eV": 1.06, "gap_is_direct": true, "least_direct_gap_eV": 1.06, "density_g_per_cm3": 5.21, "volume_Å3_per_atom": 32.54, "magnetic_order": "none", "dimensions_of_bonding": 3, "is_polar": false, "nearest_neighbours_Å": {"Ba–O": 2.59, "Ba–As": 3.26}, "neighbours": {"Ba1": "2 O at 2.59 Å (171° apart) and 4 As (2 at 3.40 and 2 at 3.56 Å) [BaO₂As₄ octahedron, angles 84 to 103°]", "Ba2": "1 O at 3.00 Å, 5 As (4 at 3.26 to 3.68 and 1 at 4.15 Å) and 4 Ba (2 at 3.95 and 2 at 3.98 Å) [BaOAs₅ octahedron, uneven bonds, angles 75 to 109°]", "As": "9 Ba (8 at 3.26 to 3.68 and 1 at 4.15 Å)", "O": "6 Ba (4 at 2.59 and 2 at 3.00 Å)"}, "shortest_distances_of_other_pairs_Å": {"Ba–Ba": 3.61}, "lowest_mixture_of_other_formulas": [{"formula": "Ba5As2O2", "space_group": "Ima2", "share_of_atoms": 0.643, "formation_energy_eV_per_atom": -2.013, "structure_is_from": "OQMD"}, {"formula": "Ba3As2", "space_group": "I-42d", "share_of_atoms": 0.357, "formation_energy_eV_per_atom": -1.353, "structure_is_by_analogy": true}], "energy_above_that_mixture_meV_per_atom": -29}, "structure": {"cell": {"a": 7.223, "b": 17.069, "c": 7.389}, "sites": [["Ba", "8e", 0.25, 0.0121, 0.25], ["Ba", "8f", 0, 0.1748, 0.9598], ["As", "8f", 0, 0.1357, 0.5145], ["O", "4a", 0, 0, 0]], "relaxed_in": "r²SCAN+rVV10", "before_relaxation": {"source": "a calculated one from the Alexandria database", "space_group": "Cmce", "cell": {"a": 7.338, "b": 17.139, "c": 7.608}, "sites": [["Ba", "8e", 0.25, 0.0157, 0.25], ["Ba", "8f", 0, 0.1757, 0.9445], ["As", "8f", 0, 0.1353, 0.519], ["O", "4a", 0, 0, 0]]}}, "notes_on_the_results": {"notes": ["Through its 4 As and 2 O, Ba1 shares faces with 8 Ba, edges with 2 Ba, and corners with 14 Ba (Ba–O/As–Ba 123 to 180°). Through its 5 As and 1 O, Ba2 shares faces with 4 Ba, edges with 8 Ba, and corners with 17 Ba (Ba–As/O–Ba 123 to 180°).", "Another structure of this formula, one built by analogy with a form of Ba₄Bi₂O, in space group I4mm, lies 1 meV per atom below the crystal, which counts as a tie, and has nearly the same volume.", "Another structure of this formula, one from the Materials Project in space group I4/mmm, lies 2 meV per atom above the crystal, which counts as a tie, and has nearly the same volume.", "The relaxed crystal is itself among the listed phases, one built by analogy with a form of Ba₄P₂O.", "No moments survive from a start with parallel spins.", "The band gap is direct, at the zone-boundary point k = (0, 1, 0). Here k is in the reciprocal axes of the conventional cell.", "At its size, the gap in r²SCAN+rVV10 is typically 20 to 40% too narrow, by our tests, and can be under half the real one."], "on_the_method": {"known_error": "On compounds with a large volume per atom in our tests, it missed measured formation enthalpies by 0.06 eV per atom and volumes by 1.7% on average. Its competing phases and elements may have used any of our builds. Put on one zero, their energies agreed within 0.13 meV per atom in nine of ten, but about one magnetic run in fifty ended in another state."}}, "run_times": {"relaxation_and_ground_state": ["The learned potential PET-MAD, first guess at the structure, which DFT may not use (14 atoms): 19 s on 4 vCPUs (AMD EPYC).", "r²SCAN+rVV10 single point, 2 runs (14 atoms): 19 s (24 k-points, spin-polarised) and 21 s (90 k-points) on 4 vCPUs (AMD EPYC).", "r²SCAN+rVV10 relaxation (14 atoms, 24 k-points, 5 steps): 10 s on 16 vCPUs (AMD EPYC).", "r²SCAN+rVV10 single point with band energies (14 atoms, 24 k-points, bands at 48 k-points): 11 s on 16 vCPUs (AMD EPYC).", "r²SCAN+rVV10 single point with band energies (14 atoms, 24 k-points, bands at 4 k-points): 13 s on 4 vCPUs (AMD EPYC).", "Together these used 10 vCPU-minutes."]}}